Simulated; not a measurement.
{"formula": "Li2ZnSiO4", "space_group": "Pmn2_1", "property": "effective masses", "method": {"name": "r²SCAN without spin–orbit coupling or phonons, as the bare bands' conductivity masses, averaged over each edge's carriers at 300 K", "program": "The DFT code and BoltzTraP2 26.3.1", "known_error": "We have no test on bands as narrow as its holes', whose masses depend strongly on the functional, and whose real carriers often hop as small polarons, while in our tests the electrons' masses of 12 semiconductors were 8% off HSE06's."}, "notes": ["A carrier's mass is the harmonic mean over directions.", "The distance to the next band is the least at one k-point, among the states within 0.1 eV of the edge.", "Coordinates of k are in the reciprocal axes of the conventional cell.", "The remaining notes are on the crystal's structure and ground state.", "The gap in r²SCAN is typically 20 to 30% too narrow, by our tests."], "structure": {"cell": {"a": 6.073, "b": 5.366, "c": 4.938}, "sites": [["Li", "4b", 0.2485, 0.1672, 0], ["Zn", "2a", 0, 0.3391, 0.4978], ["Si", "2a", 0, 0.6723, 0.9934], ["O", "2a", 0, 0.3826, 0.0996], ["O", "2a", 0, 0.6738, 0.6625], ["O", "4b", 0.22, 0.8187, 0.1031]], "relaxed_in": "r²SCAN", "starting_structure": "a calculated one from the Materials Cloud three-dimensional crystals database, as copied in the data set Massive Atomic Diversity"}, "values": {"electron_mass_mₑ": 0.46, "electron_masses_by_direction_mₑ": {"along a": 0.41, "along c": 0.48, "along b": 0.52}, "electron_density_of_states_mass_mₑ": 0.46, "effective_density_of_conduction_states_at_300_K_per_cm3": 7.9e+18, "conduction_bottom_at": "Γ", "distance_to_the_next_conduction_band_eV": 2.62, "hole_mass_mₑ": 4.8, "hole_masses_by_direction_mₑ": {"along a": 2.3, "along c": 6.5, "along b": 22}, "hole_density_of_states_mass_mₑ": 6.4, "effective_density_of_valence_states_at_300_K_per_cm3": 4.1e+20, "valence_top_at": "zone-boundary point k = (0, 0.5, 0)", "distance_to_the_next_valence_band_eV": 0.08}, "ground_state": {"method": "r²SCAN", "program": "dft", "energy_above_hull_meV_per_atom": 0, "magnetic_order": "none"}, "run_times": {"this_property": ["r²SCAN single point with band energies, 2 runs (16 atoms, 72 k-points): 9 s (bands at 31 k-points) and 11 s (bands at 72 k-points) on 4 vCPUs (AMD EPYC).", "r²SCAN single point with band energies, 4 runs (16 atoms, 72 k-points): from 10 s (bands at 244 k-points) to 17 s (bands at 320 k-points) on 16 vCPUs (AMD EPYC), summing to 51 s.", "BoltzTraP2, band interpolation and Boltzmann transport (16 atoms, 7 bands, 598 irreducible k-points): 26 s on 4 vCPUs (Intel Xeon).", "Together these used 17 vCPU-minutes."]}}